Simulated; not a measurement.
{"series": "Core levels after adsorption of compounds of Nb on α-cristobalite SiO₂(101) with 4.9 single silanols per nm²", "what_changes": "the ligands", "about": "These values are gathered from the members' own records, and the series may have further members that aren't given here. A pair of members is compared in the methods that have both. The methods disagree on it if two put it in opposite orders, each by more than any stated margin, and it's otherwise too close to tell if one is within that margin. Signs are counted likewise. A percentage is null where the mean size is within the margin. Agreement between methods doesn't show that they're right.", "quantities": [{"quantity": "Nb 3d5/2 binding energy from the clean face's vacuum level, in eV", "methods_and_checks": ["Plane-wave PAW DFT in VASP 6.6.1, as the difference of total energies with and without a core hole, corrected on a surface for the hole's periodic images. Each functional takes the same structure, which r²SCAN+rVV10 in our DFT code relaxed, mostly from a learned potential's proposal. Each element's binding energies are tied to one measured line, so the functionals' agreement on their size shows little, and it's their changes between members that test them. The runs have a frozen core, and on our test molecules r²SCAN's 2p shifts of Al, Si, P and S were on average 6 to 7% larger than all-electron PySCF's, by up to 0.6 eV, and some metals' were off by as large a share or more. A small shift whose initial- and final-state parts nearly cancel can be off by a larger one. A member with unlike atoms of an element gives the sort that its note names. Unless the quantity names an element, that atom can be of another element from one member to the next, as the one that binds comes first. Outside metals each face has its own zero, its vacuum level, so a change of binding energy between faces includes that of their potentials, and spectra wouldn't show it as it stands. Members can differ in their site and coverage, and their own records have the known errors."], "members": [{"member": "NbF5", "note": "3d5/2 of Nb in NbF5, bonded to 5 F, and to O of the surface; its own record has a doubt; its sort is unchecked against measurements. Its energy was slow to settle, probably as electrons drifted into a level that the hole pulls down, so every functional's value may include some or all of that transfer. Its values, but for PBEsol's, are from a second start, which stops sooner, with less transfer of electrons, and where a transfer is real the first may be the better.", "HSE06": 216.15, "PBEsol": 215.2}, {"member": "NbCl5", "note": "3d5/2 of Nb in NbCl5, bonded to 5 Cl, and to O of the surface; its sort is unchecked against measurements", "r²SCAN": 213.93, "HSE06": 213.99, "PBEsol": 213.29}, {"member": "Nb(OEt)5", "note": "3d5/2 of Nb in Nb(OEt)5, bonded to 5 O, and to O of the surface; its sort is unchecked against measurements", "r²SCAN": 212.15, "HSE06": 212.31, "PBEsol": 211.6}]}, {"quantity": "shift of the named atom's line from the free molecule's, in eV", "methods_and_checks": ["Plane-wave PAW DFT in VASP 6.6.1, as the difference of total energies with and without a core hole, corrected on a surface for the hole's periodic images. Each functional takes the same structure, which r²SCAN+rVV10 in our DFT code relaxed, mostly from a learned potential's proposal. Each element's binding energies are tied to one measured line, so the functionals' agreement on their size shows little, and it's their changes between members that test them. The runs have a frozen core, and on our test molecules r²SCAN's 2p shifts of Al, Si, P and S were on average 6 to 7% larger than all-electron PySCF's, by up to 0.6 eV, and some metals' were off by as large a share or more. A small shift whose initial- and final-state parts nearly cancel can be off by a larger one. A member with unlike atoms of an element gives the sort that its note names. Unless the quantity names an element, that atom can be of another element from one member to the next, as the one that binds comes first. Outside metals each face has its own zero, its vacuum level, so a change of binding energy between faces includes that of their potentials, and spectra wouldn't show it as it stands. Members can differ in their site and coverage, and their own records have the known errors."], "members": [{"member": "NbF5", "note": "3d5/2 of Nb in NbF5, bonded to 5 F, and to O of the surface; counted from free NbF5's Nb bonded to 5 F; its own record has a doubt; its sort is unchecked against measurements. Its energy was slow to settle, probably as electrons drifted into a level that the hole pulls down, so every functional's value may include some or all of that transfer. Its values, but for PBEsol's, are from a second start, which stops sooner, with less transfer of electrons, and where a transfer is real the first may be the better.", "HSE06": -1.21, "PBEsol": -1.3}, {"member": "NbCl5", "note": "3d5/2 of Nb in NbCl5, bonded to 5 Cl, and to O of the surface; counted from free NbCl5's Nb bonded to 5 Cl; its sort is unchecked against measurements", "r²SCAN": -0.78, "HSE06": -0.73, "PBEsol": -0.85}, {"member": "Nb(OEt)5", "note": "3d5/2 of Nb in Nb(OEt)5, bonded to 5 O, and to O of the surface; counted from free Nb(OEt)5's Nb bonded to 5 O; its sort is unchecked against measurements", "r²SCAN": 0.08, "HSE06": 0.09, "PBEsol": 0.02}]}, {"quantity": "shift from the substrate's own line, of a surface atom that the species has changed, in eV", "methods_and_checks": ["Plane-wave PAW DFT in VASP 6.6.1, as the difference of total energies with and without a core hole, corrected on a surface for the hole's periodic images. Each functional takes the same structure, which r²SCAN+rVV10 in our DFT code relaxed, mostly from a learned potential's proposal. Each element's binding energies are tied to one measured line, so the functionals' agreement on their size shows little, and it's their changes between members that test them. The runs have a frozen core, and on our test molecules r²SCAN's 2p shifts of Al, Si, P and S were on average 6 to 7% larger than all-electron PySCF's, by up to 0.6 eV, and some metals' were off by as large a share or more. A small shift whose initial- and final-state parts nearly cancel can be off by a larger one. A member with unlike atoms of an element gives the sort that its note names. Unless the quantity names an element, that atom can be of another element from one member to the next, as the one that binds comes first. Outside metals each face has its own zero, its vacuum level, so a change of binding energy between faces includes that of their potentials, and spectra wouldn't show it as it stands. Members can differ in their site and coverage, and their own records have the known errors."], "members": [{"member": "NbF5", "note": "1s of surface O bonded to H and Si, and to Nb of the species; its sort is unchecked against measurements", "r²SCAN": 1.66, "HSE06": 1.74, "PBEsol": 1.58}, {"member": "NbCl5", "note": "1s of surface O bonded to H and Si, and to Nb of the species; its sort is unchecked against measurements", "r²SCAN": 1.09, "HSE06": 1.14, "PBEsol": 1.0}, {"member": "Nb(OEt)5", "note": "1s of surface O bonded to H and Si, and to Nb of the species; its sort is unchecked against measurements", "r²SCAN": 0.82, "HSE06": 0.87, "PBEsol": 0.75}], "agreement": {"margin": 0.1, "all methods": {"on_each_member's_sign": {"agree": 3, "disagree": 0}, "on_each_pair's_order": {"agree": 3, "disagree": 0}}, "HSE06 against r²SCAN": {"on_each_member's_sign": {"agree": 3, "disagree": 0}, "on_each_pair's_order": {"agree": 3, "disagree": 0}, "mean_difference": 0.06, "mean_absolute_difference_as_percent_of_the_mean_size": 5.0, "mean_absolute_difference_in_changes_between_members_as_percent_of_their_mean_size": 3.6}, "PBEsol against r²SCAN": {"on_each_member's_sign": {"agree": 3, "disagree": 0}, "on_each_pair's_order": {"agree": 3, "disagree": 0}, "mean_difference": -0.08, "mean_absolute_difference_as_percent_of_the_mean_size": 6.7, "mean_absolute_difference_in_changes_between_members_as_percent_of_their_mean_size": 2.4}}}]}